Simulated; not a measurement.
{"formula": "Sb(TeO3)Cl", "space_group": "Pnma", "property": "Mössbauer parameters", "of": {"nucleus": "121Sb"}, "method": {"name": "r²SCAN+rVV10", "program": "dft", "known_error": "In our tests its isomer shifts missed 16 measured ones by 0.5 mm/s on average, and its quadrupole couplings missed 83 measured ones of various elements, three of them Sb's, by 10% in the median."}, "notes": ["The parameters are for atoms at rest. Velocities are for the γ ray of 37.13 keV. The coupling is eQVzz, for the ground level's tabulated quadrupole moment Q of −543 mb (Stone, IAEA, INDC(NDS)-0833, 2021).", "The isomer shift is against InSb, from the density at the nucleus by a straight line that is fitted to the measured shifts of 16 sites. In our tests that line put InSb itself at +0.47 mm/s, and not at zero. How well it ranks similar crystals hasn't been tested.", "Spin–orbit coupling is left out, which can move the gradients at and beside Sb and Te. In our tests it moved some heavy elements' by next to nothing, and Bi's in Bi₂Se₃ by over half.", "The remaining notes are on the crystal's structure and ground state.", "The gap in r²SCAN+rVV10 is typically 20 to 30% too narrow, by our tests."], "structure": {"cell": {"a": 11.17, "b": 5.409, "c": 7.197}, "sites": [["Sb", "4c", 0.2487, 0.25, 0.0773], ["Te", "4c", 0.4297, 0.25, 0.6761], ["Cl", "4c", 0.0787, 0.25, 0.4003], ["O", "4c", 0.2798, 0.25, 0.8003], ["O", "8d", 0.1249, 0.5027, 0.0075]], "relaxed_in": "r²SCAN+rVV10", "starting_structure": "a calculated one from the Materials Project"}, "values": {"sites": {"Sb": {"isomer_shift_mm_per_s": -4.83, "quadrupole_coupling_mm_per_s": 15.19, "Vzz_1e21_V_per_m2": -34.6, "asymmetry": 0.04, "Vzz_axis": "at 48° to its shortest bond (to O)"}}}, "ground_state": {"method": "r²SCAN+rVV10", "program": "dft", "energy_above_hull_meV_per_atom": 0, "magnetic_order": "none"}, "notes_on_the_results": {"notes": ["By Löwdin's projections, Sb's valence shell holds 1.76 s and 1.81 p electrons, of which the p orbital along the axis of Vzz holds 0.78 electrons, and the two across it 0.52 each on average. These counts move charge from anions to cations, so they compare only between sites with like neighbours, and to about 0.03 electron. In our tests such counts followed large changes of a gradient, but not always those of about 10%. In a few test crystals an s electron was worth about −19 mm/s of shift, and a p electron +1."]}, "run_times": {"this_property": ["r²SCAN+rVV10 single point with electric field gradients (24 atoms, 96 k-points): 12 s on 16 vCPUs (AMD EPYC).", "r²SCAN+rVV10 single point (24 atoms, 96 k-points): 17 s on 16 vCPUs (AMD EPYC).", "Together these used 7.7 vCPU-minutes."]}}